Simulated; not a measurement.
{"material": "HfO2 with Sr on 6.25% of the cation sites and Mo on 6.25% of the cation sites, stress-free", "series": ["Fluorite oxides with 2 Sr on cation sites and 2 Mo on cation sites, in a cell of 32 formula units, stress-free: the host changes", "HfO2 with 2 X on cation sites and 2 Mo on cation sites, in a cell of 32 formula units, stress-free: the element X changes", "HfO2 with n Sr on cation sites and n Mo on cation sites, in a cell of 32 formula units, stress-free: the number n changes"], "method": "Plane-wave PAW DFT in our DFT code, with static nuclei, in a neutral periodic cell of 32 formula units, Hf28Sr2Mo2O64. Structures were searched with the learned potential PET-MAD, which also proposed the steps, and relaxed on r²SCAN+rVV10's forces at the k-point (¼, ¼, ¼). Values in r²SCAN, PBEsol and LDA are each relaxed again in that functional, on its own lattice, and HSE06's are single points on the r²SCAN+rVV10 structures. Energies, gaps and charges are taken on four k-points that include Γ, after a search for lower electronic states, which also tries spin in the main method, and in the others if the gap is narrow. A gap is between the last filled and the first empty level there, a defect's included. The smooth cutoff is centred at 570 eV, or 510 eV in HSE06. The cell's edges are free and its angles held, but for the monoclinic phase's own. The polar phase's long axis is a, its polar and spacer layers alternate along b, and its polar axis is c. Space groups are those of the pure oxides. Each phase was tested for a plateau by relaxing its atoms further, towards 0.001 eV/Å, and then its cell if they moved, and any fall of over 0.5 meV per formula unit was kept. The cations are in one fixed quasi-random arrangement. Coordinations are Hoppe's effective ones, with their weighted bond lengths. The search for the tetragonal phase leans against forms in which Hf and Zr lose their eighth bond, and of two searches for a sevenfold phase, one that keeps it whole is preferred to one that half collapses. Two cells' levels are lined up by the mean electrostatic potential at their O atoms. There is no vibrational, surface or interface energy.", "known_errors": ["The checks against measurements give mean differences, for r²SCAN+rVV10 unless another method is named. Our marks were set beforehand. A value's is in brackets, and changes between compositions or stresses have to be within 50% of their size, with 80% going the right way.", "The polar phase's lattice constants, against measured ones of HfO2 with Ce, Y or Zr and of ZrO2: 0.6% off on 16 values (mark 1%). This met our marks.", "The HSE06 gap, against a film of Hf0.5Zr0.5O2: 6% too high on 1 value (mark 10%). This met our marks.", "The tetragonal phase's energy over the monoclinic's at 0 K, against the heats of that change in hot HfO2 and ZrO2: 28% too high on 2 values (mark 30%); the change is 98% off. This missed our marks.", "Whether the dopants with which one lab found a high remanent polarisation (Y, La, Sr, Ba, Nd, Sm and Er) favour polar over monoclinic HfO2, at 6.25%, more than those with a low one (Al, Ga, In, Mg, Co and Ni): 42 of 42 pairs go the right way. This met our marks. The order within either group wasn't tested.", "Which way HfO2's phases move with more Y, Sr, Ba, Mg or Ce, against experiment: 5 of 6 go the right way. This met our marks. The wrong one is Mg's.", "Other dopants weren't checked, nor the effects of vacancies or strain.", "VASP's r²SCAN+rVV10 differs by 6% on 23 energies (of 36 meV per formula unit on average).", "In undoped crystals, on 33 energies (of 47 meV per formula unit on average), the differences from the RPA are 6% for r²SCAN+rVV10, 33% for r²SCAN, 13% for PBEsol, 35% for LDA and 50% for HSE06.", "A doped cell's stress-free phases are searched twice, the second time harder. So a lower form may remain.", "Another quasi-random arrangement of the dopants changed 84 energies between phases by 24% on average, and 28 meV per formula unit at most."], "doubts": ["Some of these results are doubtful; see the notes after them."], "energy_over_the_polar_phase_meV_per_formula_unit": {"monoclinic (P2₁/c)": {"r²SCAN+rVV10": -21.4, "r²SCAN": -37.0, "PBEsol": -38.4, "LDA": -27.5, "HSE06": -43.6, "methods_agree_on_the_sign": "yes"}, "antipolar orthorhombic (Pbca)": {"r²SCAN+rVV10": -14.8, "r²SCAN": -9.3, "PBEsol": -11.6, "LDA": -14.8, "HSE06": -5.2, "methods_agree_on_the_sign": "yes"}, "tetragonal (P4₂/nmc)": {"r²SCAN+rVV10": -7.0, "r²SCAN": -7.9, "PBEsol": -5.8, "LDA": -4.4, "HSE06": -18.2, "methods_agree_on_the_sign": "yes"}, "non-polar orthorhombic (Pbcn)": {"r²SCAN+rVV10": 34.4, "r²SCAN": -2.3, "PBEsol": 32.8, "HSE06": -18.2, "methods_agree_on_the_sign": "no among these, but there is no value in LDA"}}, "lowest_of_these": {"r²SCAN+rVV10": "monoclinic", "r²SCAN": "monoclinic", "PBEsol": "monoclinic", "LDA": "monoclinic", "HSE06": "monoclinic"}, "r²SCAN+rVV10_over_the_polar_phase_in_two_other_quasi_random_arrangements_searched_once_meV_per_formula_unit": [{"monoclinic": -35.6, "antipolar": -18.9}, {"monoclinic": -13.0, "antipolar": -17.6, "Pbcn": 16.1}], "changes": {"from": "HfO2, stress-free", "the monoclinic (P2₁/c) phase's energy over the polar phase's, in meV per formula unit": {"r²SCAN+rVV10": 22.8, "r²SCAN": 24.7, "PBEsol": 22.4, "LDA": 22.1, "HSE06": 25.7, "methods_agree_on_the_sign": "yes"}, "the antipolar orthorhombic (Pbca) phase's energy over the polar phase's, in meV per formula unit": {"r²SCAN+rVV10": 5.0, "r²SCAN": 6.7, "PBEsol": 5.1, "LDA": 3.8, "HSE06": 8.2, "methods_agree_on_the_sign": "yes"}, "the tetragonal (P4₂/nmc) phase's energy over the polar phase's, in meV per formula unit": {"r²SCAN+rVV10": -88.3, "r²SCAN": -90.6, "PBEsol": -81.1, "LDA": -72.7, "HSE06": -95.4, "methods_agree_on_the_sign": "yes"}, "the non-polar orthorhombic (Pbcn) phase's energy over the polar phase's, in meV per formula unit": {"r²SCAN+rVV10": -31.5, "r²SCAN": -22.7, "PBEsol": -29.8, "HSE06": -14.1, "methods_agree_on_the_sign": "yes among these, but there is no value in LDA"}, "the polar phase's gap, in eV": {"r²SCAN+rVV10": -2.83, "r²SCAN": -2.79, "PBEsol": -2.5, "LDA": -2.51, "HSE06": -3.0, "methods_agree_on_the_sign": "yes"}, "the polar phase's last filled and first empty levels, in eV": {"HSE06": [0.15, -2.86]}}, "phases": {"polar orthorhombic (Pca2₁)": {"search": "PET-MAD relaxed 51 starts, of which 48 kept this phase, and r²SCAN+rVV10 refined 2.", "r²SCAN+rVV10": {"a_b_c_A": [5.253, 5.051, 5.077], "volume_per_cation_site_A3": 33.68, "by_element": {"Sr": {"coordination": 6.8, "bond_A": 2.385, "bader_charge_e": 1.59}, "Hf": {"coordination": 6.6, "bond_A": 2.128, "bader_charge_e": 2.73}, "Mo": {"coordination": 5.9, "bond_A": 1.953, "bader_charge_e": 2.84}, "O": {"coordination": 3.2, "bond_A": 2.113, "bader_charge_e": -1.33}}, "mean_anion_shifts_from_fluorite_A": {"tetragonal_along_a": 0.353, "polar_along_c": 0.274, "antipolar_along_c": 0.269}, "rms_shift_from_the_pure_phase_A": 0.13}, "r²SCAN": {"a_b_c_A": [5.276, 5.065, 5.094]}, "PBEsol": {"a_b_c_A": [5.248, 5.05, 5.075]}, "LDA": {"a_b_c_A": [5.195, 5.008, 5.03]}, "gap_eV": {"r²SCAN+rVV10": 2.15, "r²SCAN": 2.19, "PBEsol": 1.88, "LDA": 1.86, "HSE06": 3.14}}, "monoclinic (P2₁/c)": {"search": "PET-MAD relaxed 51 starts, of which 51 kept this phase, and r²SCAN+rVV10 refined 2.", "r²SCAN+rVV10": {"a_b_c_A": [5.266, 5.114, 5.215], "angles_deg": [90.0, 90.0, 98.9], "volume_per_cation_site_A3": 34.68, "by_element": {"Sr": {"coordination": 6.7, "bond_A": 2.365, "bader_charge_e": 1.58}, "Hf": {"coordination": 6.6, "bond_A": 2.125, "bader_charge_e": 2.72}, "Mo": {"coordination": 5.9, "bond_A": 1.956, "bader_charge_e": 2.85}, "O": {"coordination": 3.2, "bond_A": 2.114, "bader_charge_e": -1.33}}}, "r²SCAN": {"a_b_c_A": [5.327, 5.142, 5.203], "angles_deg": [90.0, 90.0, 99.1]}, "PBEsol": {"a_b_c_A": [5.285, 5.123, 5.203], "angles_deg": [90.0, 90.0, 99.4]}, "LDA": {"a_b_c_A": [5.218, 5.073, 5.17], "angles_deg": [90.0, 90.0, 99.3]}, "gap_eV": {"r²SCAN+rVV10": 2.01, "r²SCAN": 2.01, "PBEsol": 1.74, "LDA": 1.76, "HSE06": 2.98}, "last_filled_and_first_empty_levels'_shifts_from_the_polar_phase_eV": {"HSE06": [0.02, -0.14]}}, "antipolar orthorhombic (Pbca)": {"search": "PET-MAD relaxed 51 starts, of which 51 kept this phase, and r²SCAN+rVV10 refined 2.", "r²SCAN+rVV10": {"a_b_c_A": [5.23, 5.022, 5.079], "volume_per_cation_site_A3": 33.35, "by_element": {"Sr": {"coordination": 6.9, "bond_A": 2.386, "bader_charge_e": 1.59}, "Hf": {"coordination": 6.7, "bond_A": 2.132, "bader_charge_e": 2.73}, "Mo": {"coordination": 6.4, "bond_A": 1.977, "bader_charge_e": 2.85}, "O": {"coordination": 3.3, "bond_A": 2.118, "bader_charge_e": -1.33}}}, "r²SCAN": {"a_b_c_A": [5.241, 5.038, 5.096]}, "PBEsol": {"a_b_c_A": [5.227, 5.022, 5.077]}, "LDA": {"a_b_c_A": [5.184, 4.979, 5.03]}, "gap_eV": {"r²SCAN+rVV10": 1.93, "r²SCAN": 1.94, "PBEsol": 1.68, "LDA": 1.68, "HSE06": 2.92}, "last_filled_and_first_empty_levels'_shifts_from_the_polar_phase_eV": {"HSE06": [0.08, -0.14]}}, "tetragonal (P4₂/nmc)": {"search": "PET-MAD relaxed 59 starts, of which 59 kept this phase, and r²SCAN+rVV10 refined 10.", "r²SCAN+rVV10": {"a_b_c_A": [5.175, 5.123, 5.092], "volume_per_cation_site_A3": 33.75, "by_element": {"Sr": {"coordination": 7.8, "bond_A": 2.44, "bader_charge_e": 1.6}, "Hf": {"coordination": 6.6, "bond_A": 2.136, "bader_charge_e": 2.73}, "Mo": {"coordination": 4.2, "bond_A": 1.814, "bader_charge_e": 2.82}, "O": {"coordination": 3.1, "bond_A": 2.103, "bader_charge_e": -1.33}}, "rms_shift_from_the_pure_phase_A": 0.3, "share_of_Hf_and_Zr_with_eight_bonds_of_those_that_vacancies_allow": 0.5}, "r²SCAN": {"a_b_c_A": [5.195, 5.136, 5.104]}, "PBEsol": {"a_b_c_A": [5.167, 5.121, 5.092]}, "LDA": {"a_b_c_A": [5.113, 5.076, 5.049]}, "gap_eV": {"r²SCAN+rVV10": 2.41, "r²SCAN": 2.45, "PBEsol": 2.14, "LDA": 2.09, "HSE06": 3.44}, "last_filled_and_first_empty_levels'_shifts_from_the_polar_phase_eV": {"HSE06": [0.02, 0.32]}}, "non-polar orthorhombic (Pbcn)": {"search": "PET-MAD relaxed 51 starts, of which 51 kept this phase, and r²SCAN+rVV10 refined 2.", "r²SCAN+rVV10": {"a_b_c_A": [5.61, 4.987, 5.157], "volume_per_cation_site_A3": 36.07, "by_element": {"Sr": {"coordination": 6.6, "bond_A": 2.423, "bader_charge_e": 1.61}, "Hf": {"coordination": 5.7, "bond_A": 2.083, "bader_charge_e": 2.73}, "Mo": {"coordination": 5.1, "bond_A": 1.887, "bader_charge_e": 2.88}, "O": {"coordination": 2.7, "bond_A": 2.064, "bader_charge_e": -1.33}}}, "r²SCAN": {"a_b_c_A": [5.737, 4.945, 5.225]}, "PBEsol": {"a_b_c_A": [5.625, 4.982, 5.156]}, "gap_eV": {"r²SCAN+rVV10": 2.57, "r²SCAN": 2.56, "PBEsol": 2.31, "HSE06": 3.58}, "last_filled_and_first_empty_levels'_shifts_from_the_polar_phase_eV": {"HSE06": [-0.22, 0.23]}}}, "r²SCAN+rVV10_structure_of_the_polar_phase": {"cell_A": [[10.505, 0.0, 0.0], [0.0, 10.103, 0.0], [0.0, 0.0, 10.154]], "fractional_positions": {"Sr": "0.0099 0.0048 0.0031; 0.5093 0.5007 0.4986", "Hf": "0.0175 0.0094 0.4999; 0.9848 0.2445 0.2528; 0.9860 0.2409 0.7492; 0.0117 0.5082 0.0010; 0.0152 0.5093 0.5003; 0.9818 0.7437 0.2566; 0.9802 0.7402 0.7482; 0.2348 0.0112 0.2468; 0.2331 0.0091 0.7493; 0.2621 0.2380 0.9924; 0.2678 0.2358 0.4968; 0.2317 0.5057 0.7556; 0.2707 0.7428 0.9968; 0.2623 0.7484 0.5038; 0.5172 0.0097 0.0007; 0.5142 0.0066 0.4945; 0.4912 0.2381 0.2507; 0.4836 0.2386 0.7519; 0.5156 0.5061 0.9992; 0.4878 0.7435 0.2488; 0.7371 0.0119 0.2498; 0.7390 0.0108 0.7543; 0.7675 0.2466 0.0035; 0.7693 0.2403 0.5023; 0.7341 0.5119 0.2497; 0.7330 0.5058 0.7501; 0.7679 0.7428 0.9989; 0.7641 0.7421 0.4983", "Mo": "0.2324 0.5121 0.2491; 0.4869 0.7403 0.7470", "O": "0.1405 0.1626 0.1347; 0.1207 0.1451 0.3760; 0.1320 0.1418 0.6224; 0.1319 0.1581 0.8646; 0.0702 0.4248 0.1934; 0.1905 0.4168 0.4152; 0.0701 0.4086 0.6773; 0.1837 0.4141 0.9342; 0.1478 0.6390 0.1329; 0.1123 0.6456 0.3777; 0.1388 0.6393 0.6261; 0.1128 0.6429 0.8790; 0.0794 0.9016 0.2038; 0.1881 0.9136 0.4367; 0.0705 0.9038 0.6758; 0.1984 0.9012 0.9167; 0.3835 0.1206 0.1233; 0.3706 0.0864 0.3729; 0.3832 0.1061 0.6226; 0.3702 0.0993 0.8751; 0.3093 0.3691 0.1832; 0.4236 0.3142 0.4161; 0.3210 0.3482 0.6699; 0.4282 0.3396 0.9303; 0.3846 0.6042 0.1281; 0.3431 0.6144 0.3622; 0.3875 0.6258 0.6442; 0.3689 0.6067 0.8763; 0.3287 0.8510 0.1638; 0.4361 0.8310 0.4315; 0.3264 0.8433 0.6814; 0.4444 0.8327 0.9147; 0.6337 0.1430 0.1229; 0.6176 0.1407 0.3729; 0.6336 0.1332 0.6250; 0.6122 0.1445 0.8767; 0.5650 0.4074 0.1777; 0.6968 0.3962 0.4127; 0.5757 0.4001 0.7017; 0.6848 0.4161 0.9367; 0.6314 0.6427 0.1188; 0.6286 0.6580 0.3655; 0.6319 0.6583 0.6377; 0.6074 0.6483 0.8696; 0.5697 0.9109 0.1800; 0.6830 0.9132 0.4342; 0.5583 0.8943 0.6875; 0.6837 0.9137 0.9320; 0.8719 0.1220 0.1384; 0.8702 0.1062 0.3791; 0.8875 0.1033 0.6271; 0.8550 0.1226 0.8677; 0.8301 0.3574 0.1710; 0.9431 0.3365 0.4344; 0.8209 0.3425 0.6756; 0.9397 0.3394 0.9305; 0.8885 0.6156 0.1239; 0.8682 0.6024 0.3758; 0.8815 0.6057 0.6229; 0.8629 0.5936 0.8762; 0.8216 0.8475 0.1737; 0.9304 0.8399 0.4314; 0.8141 0.8441 0.6755; 0.9207 0.8240 0.9125"}}, "notes_on_the_results": {"doubts": ["The cell that is listed as tetragonal is so only on average. It has distorted with the cell's own period, and only 50% of the Hf and Zr that could have eight bonds keep them. An undistorted tetragonal phase would lie higher.", "In LDA, the Pbcn phase relaxed to a structure nearer to the tetragonal phase. It ended 0.30 Å rms from the pure tetragonal phase, with 0 atoms over 0.7 Å from its sites, and 18% of the way to the monoclinic phase."]}, "run_times": ["one phase's search with PET-MAD, and its r²SCAN+rVV10 relaxations in our DFT code, 20 runs (96 atoms): 197 to 930 s each on 8 vCPUs (AMD EPYC, AMD EPYC 9755, Intel Xeon, Intel Xeon 6975P-C).", "tighter r²SCAN+rVV10 relaxations of the phases in our DFT code, 12 runs (96 atoms): 69 to 174 s each on 8 vCPUs (AMD EPYC 9755).", "r²SCAN+rVV10 single points in our DFT code, with a search for lower electronic states and Bader charges (96 atoms): 2,581 s on 8 vCPUs (AMD EPYC 9755).", "the phases, bands and saddle relaxed again in r²SCAN, in our DFT code, with steps from PET-MAD (96 atoms): 4,064 s on 8 vCPUs (AMD EPYC 9755).", "tighter r²SCAN relaxations of the phases in our DFT code (96 atoms): 436 s on 8 vCPUs (AMD EPYC 9755).", "r²SCAN single points in our DFT code, with a search for lower electronic states (96 atoms): 1,118 s on 8 vCPUs (AMD EPYC 9755).", "the phases, bands and saddle relaxed again in PBEsol, in our DFT code, with steps from PET-MAD (96 atoms): 2,004 s on 8 vCPUs (AMD EPYC 9755).", "tighter PBEsol relaxations of the phases in our DFT code (96 atoms): 278 s on 8 vCPUs (AMD EPYC 9755).", "PBEsol single points in our DFT code, with a search for lower electronic states (96 atoms): 327 s on 8 vCPUs (AMD EPYC 9755).", "the phases, bands and saddle relaxed again in LDA, in our DFT code, with steps from PET-MAD (96 atoms): 3,081 s on 8 vCPUs (AMD EPYC 9755).", "tighter LDA relaxations of the phases in our DFT code (96 atoms): 204 s on 8 vCPUs (AMD EPYC 9755).", "LDA single points in our DFT code, with a search for lower electronic states (96 atoms): 212 s on 8 vCPUs (AMD EPYC 9755).", "HSE06 single points in our DFT code, with a search for lower electronic states, 3 runs (96 atoms): 74 to 88 s each on one H100.", "r²SCAN+rVV10 single points in our DFT code, with a search for lower electronic states, 2 runs (96 atoms): 232 to 375 s each on 8 vCPUs (AMD EPYC 9755)."]}